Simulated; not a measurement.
{"formula": "Sc5SbSe5", "space_group": "C2/m", "property": "plasma frequency and Fermi velocity", "method": {"name": "r²SCAN", "program": "The DFT code and BoltzTraP2 26.3.1", "known_error": "In our tests on 28 metals, its plasma frequencies missed the measured ones by 13% in the median and were mostly too high, most of all in the magnets Fe and FeSn, at 1.7 and 2.6 times the measured."}, "notes": ["BoltzTraP2 interpolated the bands from 262 irreducible k-points. The sums over the Fermi surface are at 300 K, without spin–orbit coupling. The plasma frequency is Drude's, unscreened. All electrons are taken to have one mean free path λ, which isn't calculated. Correlations that make electrons heavier are left out."], "structure": {"cell": {"a": 12.305, "b": 5.545, "c": 7.801, "beta": 108.23}, "sites": [["Sc", "2a", 0, 0, 0], ["Sc", "4i", 0.3316, 0, 0.6544], ["Sc", "4i", 0.3342, 0, 0.1802], ["Sb", "2b", 0, 0.5, 0], ["Se", "2d", 0, 0.5, 0.5], ["Se", "4i", 0.1647, 0, 0.3344], ["Se", "4i", 0.1714, 0, 0.8391]], "relaxed_in": "r²SCAN", "starting_structure": "a calculated one from the Alexandria database"}, "values": {"plasma_frequency_eV": 3.26, "rms_fermi_velocity_1e5_m_per_s": 4.98, "resistivity_times_mean_free_path_1e-16_ohm_m2": 24.1, "lowest_plasma_frequency_eV": 2.88, "highest_plasma_frequency_eV": 3.52, "resistivity_times_mean_free_path_along_best_axis_1e-16_ohm_m2": 21.2, "resistivity_times_mean_free_path_along_worst_axis_1e-16_ohm_m2": 28.4}, "ground_state": {"method": "r²SCAN", "program": "dft", "energy_above_hull_meV_per_atom": 38, "magnetic_order": "none"}, "notes_on_the_results": {"notes": ["The plasma frequency is 3.52 eV along b, 3.34 at 24° from the normal to the ab plane and 2.88 at 24° from a, with a root mean square of 3.26.", "The resistivity times λ is 21.2 × 10⁻¹⁶ Ω m² along b, 23.7 at 23° from the normal to the ab plane and 28.4 at 23° from a, with a harmonic mean of 24.1."]}, "run_times": {"this_property": ["r²SCAN single point with band energies, 3 runs (11 atoms, 200 k-points): from 11 s (bands at 86 k-points) to 20 s (bands at 262 k-points) on 16 vCPUs (AMD EPYC), summing to 49 s.", "BoltzTraP2, band interpolation and Boltzmann transport, 2 runs (11 atoms, 5 bands): 3 s (86 irreducible k-points) and 3 s (262 irreducible k-points) on 4 vCPUs (Intel Xeon).", "Together these used 13 vCPU-minutes."]}}